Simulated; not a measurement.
{"formula": "Cu3PdO6", "space_group": "P2/m", "property": "plasma frequency and Fermi velocity", "method": {"name": "r²SCAN", "program": "The DFT code and BoltzTraP2 26.3.1", "known_error": "In our tests on 28 metals, its plasma frequencies missed the measured ones by 13% in the median and were mostly too high, most of all in the magnets Fe and FeSn, at 1.7 and 2.6 times the measured."}, "notes": ["BoltzTraP2 interpolated the bands from 534 irreducible k-points. The sums over the Fermi surface are at 300 K, without spin–orbit coupling. The plasma frequency is Drude's, unscreened. All electrons are taken to have one mean free path λ, which isn't calculated. Correlations that make electrons heavier are left out.", "These are the figures of the magnetic order that is given, and can change much with that order.", "The remaining notes are on the crystal's structure and ground state.", "r²SCAN binds monovalent Cu in oxides too weakly against divalent Cu and the metal, by about 0.1 eV for each Cu atom in our test against measurement. So it makes Cu₂O unstable against CuO and Cu, though the real one is stable.", "Without a U, r²SCAN can turn an insulating oxide or halide with moments into a metal.", "r²SCAN can give a metal moments that are too large, or that the real one lacks, and can choose the wrong order."], "caution": "The crystal's structure or ground state is in some doubt; see the notes after the results.", "values": {"plasma_frequency_eV": 1.92, "rms_fermi_velocity_1e5_m_per_s": 2.54, "resistivity_times_mean_free_path_1e-16_ohm_m2": 38.6, "lowest_plasma_frequency_eV": 1.14, "highest_plasma_frequency_eV": 2.42, "resistivity_times_mean_free_path_along_best_axis_1e-16_ohm_m2": 27.7, "resistivity_times_mean_free_path_along_worst_axis_1e-16_ohm_m2": 72.5, "spin_polarisation_of_current_percent": 2}, "structure": {"cell": {"a": 5.831, "b": 3.021, "c": 6.056, "beta": 109.15}, "sites": [["Cu", "1a", 0, 0, 0], ["Cu", "1e", 0.5, 0.5, 0], ["Cu", "1f", 0, 0.5, 0.5], ["Pd", "1g", 0.5, 0, 0.5], ["O", "2m", 0.1262, 0, 0.3334], ["O", "2m", 0.2887, 0, 0.965], ["O", "2n", 0.402, 0.5, 0.662]], "relaxed_in": "r²SCAN", "starting_structure": "a calculated one from the Alexandria database"}, "ground_state": {"method": "r²SCAN", "program": "dft", "energy_above_hull_meV_per_atom": 53, "magnetic_order": "ferromagnetic", "kind_of_order_is_decided_in_this_method": false}, "notes_on_the_results": {"notes": ["The plasma frequency is 2.42 eV along b, 1.97 at 2° from a and 1.14 at 2° from the normal to the ab plane, with a root mean square of 1.92.", "The resistivity times λ is 27.7 × 10⁻¹⁶ Ω m² along b, 36.0 at 8° from a and 72.5 at 8° from the normal to the ab plane, with a harmonic mean of 38.6.", "The mean plasma frequency is 1.37 eV for the majority spin and 1.34 eV for the minority spin, which add in squares. In these sums the two spins have 0.07 and 0.15 states per eV and atom, with root-mean-square velocities of 3.18 and 2.16 × 10⁵ m/s. With one relaxation time, the current's spin polarisation is 2%, in favour of the majority spin.", "The remaining notes are on the crystal's structure and ground state.", "The crystal's relaxation moved far from the starting structure.", "The crystal's relaxation began in space group Cmmm with 10 atoms in the primitive cell, and didn't keep that symmetry.", "The magnetic order is undecided, since an order that lay near or below parallel spins in rougher runs has no final run on this structure."]}, "run_times": {"this_property": ["r²SCAN single point with band energies, 3 runs (10 atoms, 882 k-points, spin-polarised): from 19 s (bands at 203 k-points) to 29 s (bands at 320 k-points) on 16 vCPUs, summing to 75 s.", "BoltzTraP2, band interpolation and Boltzmann transport, 2 runs (10 atoms, 7 bands): 4 s (203 irreducible k-points) and 4 s (534 irreducible k-points) on 4 vCPUs (Intel Xeon).", "Together these used 21 vCPU-minutes."]}}